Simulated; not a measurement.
{"formula": "NaCu2HfCl8", "space_group": "P-1", "property": "band gap", "method": {"name": "HSE06, without phonons or spin–orbit coupling, but for the values that name the coupling", "program": "dft", "known_error": "In our tests on 44 magnetic insulators of 3d metals, HSE06 missed the measured gap, mostly an edge of absorption, by 0.7 eV on average, and was usually too wide."}, "notes": ["Whether the gap is direct is judged in the zone of the magnetic cell, which is twice as large as the crystal's primitive cell and folds its bands.", "That is with the moments along c, and is only an estimate, since a magnet's band edges may be other states in the two methods.", "The remaining notes are on the crystal's structure and ground state.", "r²SCAN binds monovalent Cu in halides too weakly against divalent Cu and the metal, by 0.3 to 0.5 eV for each Cu atom in our tests against measurement. So it makes the real CuCl, CuBr and CuI unstable, and halides with less Cu too stable.", "r²SCAN+rVV10 can choose the wrong magnetic order, or give one to a crystal that really has none."], "values": {"band_gap_eV": 1.02, "gap_type": "direct", "least_direct_gap_eV": 1.02, "band_gap_with_spin_orbit_eV": 1.02, "sizes_of_the_largest_moments_within_atomic_spheres_μB": {"Cu": 0.36}}, "structure": {"cell": {"a": 6.306, "b": 6.819, "c": 7.619, "alpha": 80.19, "beta": 90.29, "gamma": 64.3}, "sites": [["Na", "1a", 0, 0, 0], ["Cu", "2i", 0.0116, 0.4257, 0.1952], ["Hf", "1b", 0, 0, 0.5], ["Cl", "2i", 0.2155, 0.2352, 0.4588], ["Cl", "2i", 0.2348, 0.2617, 0.9758], ["Cl", "2i", 0.2601, 0.7605, 0.3126], ["Cl", "2i", 0.2714, 0.7601, 0.7632]], "relaxed_in": "r²SCAN+rVV10", "starting_structure": "a calculated one from the Alexandria database"}, "ground_state": {"method": "r²SCAN+rVV10", "program": "dft", "energy_above_hull_meV_per_atom": 33, "band_gap_eV": 0.44, "band_gap_with_spin_orbit_eV": 0.44, "magnetic_order": "antiferromagnetic"}, "notes_on_the_results": {"notes": ["Spin–orbit coupling doesn't change the gap in r²SCAN+rVV10 on this structure, and so is taken not to change HSE06's."]}, "run_times": {"this_property": ["HSE06 single point with band energies (24 atoms, 18 k-points, bands at 6 k-points, spin-polarised): 76 s on 32 vCPUs (Intel Xeon)."]}}